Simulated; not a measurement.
{"formula": "CdSe", "space_group": "F-43m", "property": "the elastic constants, and the bulk, shear and Young's moduli", "method": {"name": "small strains, starting from the crystal as relaxed in r²SCAN", "program": "VASP 6.6.1", "run_in": "r²SCAN", "as_run": ["VASP strained the relaxed crystal, in r²SCAN."], "in_general": "The cell is strained slightly along each independent direction, its atoms are relaxed, and the elastic constants are read from the stresses, in the ground state's own method and magnetic order. The moduli are Hill's means for a dense polycrystal at 0 K. They say how a perfect crystal gives at first, and nothing of when it yields or breaks. Our DFT code, VASP or ABINIT gives the forces and stresses, and our own scripts fit the constants to them. Outside our DFT code they also relax the atoms, and they correct VASP's stress for its cutoff."}, "notes": ["VASP strained the relaxed crystal, in r²SCAN."], "structure": {"cell": {"a": 6.131}, "sites": [["Cd", "4a", 0, 0, 0], ["Se", "4c", 0.25, 0.25, 0.25]], "relaxed_in": "r²SCAN", "starting_structure": "a calculated one from the Materials Project"}, "values": {"bulk_modulus_in_GPa": 52, "shear_modulus_in_GPa": 15, "Young's_modulus_in_GPa": 42}, "notes_on_the_results": {"notes": ["Elastic constants in GPa (atoms relaxed under strains of about 1%): C₁₁ = 63.4, C₁₂ = 46.2, C₄₄ = 22.6.", "A polycrystal, by Hill's mean: bulk modulus 51.9 GPa, shear modulus 15.4 GPa, Young's modulus 41.9 GPa, Poisson's ratio 0.37."]}, "run_times": {"this_calculation": ["The learned potential PET-OMat, finite-difference Hessian to precondition DFT's relaxation, 2 runs (2 atoms): 10 to 11 s each on 4 vCPUs (Intel Xeon).", "VASP, r²SCAN relaxation in a fixed cell for the elastic constants, 2 runs (2 atoms, 7×7×7 k-mesh, 3 steps): 1.9 min each on 4 vCPUs (AMD EPYC).", "Together these used 17 vCPU-minutes."]}}